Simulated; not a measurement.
{"formula": "Sc3RuC3", "space_group": "Cmcm", "property": "magnetic ground state among collinear orders", "method": {"name": "r²SCAN", "program": "dft", "known_error": "On metals with no moment on V to Ni or in an f shell in our tests, it told rightly whether a magnet has a net moment or is an antiferromagnet in 4 of 7, gave moments to 7 of 18 that have no magnetic order, and made weak magnets' moments several times too large. Its competing phases and elements may have used any of our builds. Put on one zero, their energies agreed within 0.13 meV per atom in nine of ten, but about one magnetic run in fifty ended in another state."}, "notes": ["The moments are spins alone, and a site's is that within a sphere whose radius is about 0.4 of its atom's shortest bond.", "A label such as Sc2 counts that element's sites, in the structure's order.", "The polarisation is averaged over about 0.1 eV."], "caution": "Some of these results are doubtful; see the notes after them.", "structure": {"cell": {"a": 8.294, "b": 9.758, "c": 4.695}, "sites": [["Sc", "4c", 0, 0.1079, 0.25], ["Sc", "8g", 0.2221, 0.3808, 0.25], ["Ru", "4c", 0, 0.6871, 0.25], ["C", "4c", 0, 0.8814, 0.25], ["C", "8g", 0.2169, 0.6212, 0.25]], "relaxed_in": "r²SCAN", "starting_structure": "a calculated one from the Alexandria database"}, "values": {"magnetic_order": "ferromagnetic", "kind_of_order_is_decided_in_this_method": false, "net_moment_μB_per_formula_unit": 0.33, "magnetisation_T": 0.041, "site_moments_μB": {"Sc2": 0.04}, "spin_polarisation_at_fermi_level_percent": 3, "list_of_orders": [{"order": "parallel spins", "energy_meV_per_magnetic_atom": 0}, {"order": "no moments", "energy_meV_per_magnetic_atom": 2.4}]}, "ground_state": {"method": "r²SCAN", "program": "dft", "energy_above_hull_meV_per_atom": 71}, "notes_on_the_results": {"notes": ["By their coarse meshes of k-points, the list's energies can be several meV off.", "The magnetic order is undecided, since the lowest states are too close to rank with confidence. One of them has no moments, and the values are for another. DFT often gives a metal weak moments that the real one lacks, so this one's may not be real.", "No state is clearly lower than this one, of those found from seven collinear starts. The list's distances and energies, per Sc, are from rougher runs with fewer k-points, on the structure relaxed from parallel spins. With the two compared states relaxed and with the full k-points, the best other state lies 1.6 meV per Sc higher. One rougher run, whose opposed spins are slight within the atomic spheres, ended 0.6 meV per Sc below parallel spins, and isn't counted among the other states."]}}